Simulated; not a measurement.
{"formula": "TiNbSn2Sb2", "space_group": "P4mm", "property": "plasma frequency and Fermi velocity", "method": {"name": "r²SCAN", "program": "The DFT code and BoltzTraP2 26.3.1", "known_error": "In our tests on 28 metals, its plasma frequencies missed the measured ones by 13% in the median and were mostly too high, most of all in the magnets Fe and FeSn, at 1.7 and 2.6 times the measured."}, "notes": ["BoltzTraP2 interpolated the bands from 164 irreducible k-points. The sums over the Fermi surface are at 300 K, without spin–orbit coupling. The plasma frequency is Drude's, unscreened. All electrons are taken to have one mean free path λ, which isn't calculated. Correlations that make electrons heavier are left out.", "The remaining notes are on the crystal's structure and ground state.", "r²SCAN puts grey tin, the reference for Sn, about 0.1 eV per atom too far below white tin, the metal (against the real difference in Mehl et al., arXiv:2010.07168). So a metal's formation energy can be about 0.1 eV too high for each Sn atom, as our fit to measured intermetallics also finds, with a wide scatter. That changes its energy above the hull only where elemental Sn is a competing phase."], "values": {"plasma_frequency_eV": 2.61, "rms_fermi_velocity_1e5_m_per_s": 4.12, "resistivity_times_mean_free_path_1e-16_ohm_m2": 30.7, "lowest_plasma_frequency_eV": 1.36, "highest_plasma_frequency_eV": 3.05, "resistivity_times_mean_free_path_along_best_axis_1e-16_ohm_m2": 22.8, "resistivity_times_mean_free_path_along_worst_axis_1e-16_ohm_m2": 96.7}, "structure": {"cell": {"a": 3.949, "c": 8.426}, "sites": [["Ti", "1a", 0, 0, 0], ["Nb", "1b", 0.5, 0.5, 0.4733], ["Sn", "2c", 0.5, 0, 0.7369], ["Sb", "1a", 0, 0, 0.3443], ["Sb", "1b", 0.5, 0.5, 0.1213]], "relaxed_in": "r²SCAN", "starting_structure": "a calculated one from the Open Quantum Materials Database"}, "ground_state": {"method": "r²SCAN", "program": "dft", "energy_above_hull_meV_per_atom": 96, "magnetic_order": "none"}, "notes_on_the_results": {"notes": ["The plasma frequency is 3.05 eV in the ab plane and 1.36 along c, with a root mean square of 2.61. On their own k-mesh, these sums have 0.34 states per eV and atom at the Fermi level.", "The resistivity times λ is 22.8 × 10⁻¹⁶ Ω m² in the ab plane and 96.7 along c, with a harmonic mean of 30.7."]}, "run_times": {"this_property": ["r²SCAN single point with band energies, 2 runs (6 atoms, 384 k-points): 18 s (bands at 72 k-points) and 22 s (bands at 164 k-points) on 4 vCPUs (Intel Xeon).", "r²SCAN single point with band energies (6 atoms, 384 k-points, bands at 320 k-points): 7 s on 16 vCPUs (AMD EPYC).", "BoltzTraP2, band interpolation and Boltzmann transport, 2 runs (6 atoms, 4 bands): 3 s (72 irreducible k-points) and 3 s (164 irreducible k-points) on 4 vCPUs (Intel Xeon).", "Together these used 4.9 vCPU-minutes."]}}